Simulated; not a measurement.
{"formula": "Mn2Rh5GeB2", "space_group": "P4/mbm", "property": "Bader charges", "method": {"name": "r²SCAN, with Bader's analysis of the density", "program": "our DFT code", "known_error": "In our tests on over 100 crystals, our DFT code's and VASP's mean charges of an element differed by 0.01 e in the median, and by about 0.3 e at most, in perchlorates, where our DFT code's match a calculation with all the electrons."}, "notes": ["A Bader charge is not an oxidation state: in a salt it's usually smaller, and in an alloy it also counts how the atoms share the space.", "Our own script averages the atoms' charges, and gives any maximum of the density on a bond between two like atoms of a non-metal or metalloid to those atoms.", "Electrons between the atoms, as in an electride, count as an atom's unless the density has a maximum there.", "The remaining notes are on the crystal's structure and ground state.", "r²SCAN can give a metal moments that are too large, or that the real one lacks, and can choose the wrong order."], "values": {"mean_charges_e": {"Mn": 0.98, "Rh": -0.47, "Ge": 0.35, "B": 0.01}, "mean_basin_volumes_Å3": {"Mn": 10.8, "Rh": 15.5, "Ge": 12.3, "B": 6.9}}, "structure": {"cell": {"a": 9.297, "c": 2.892}, "sites": [["Mn", "4g", 0.1753, 0.6753, 0], ["Rh", "2c", 0, 0.5, 0.5], ["Rh", "8j", 0.072, 0.2127, 0.5], ["Ge", "2a", 0, 0, 0], ["B", "4g", 0.3746, 0.8746, 0]], "relaxed_in": "r²SCAN", "starting_structure": "a calculated one from the Alexandria database"}, "ground_state": {"method": "r²SCAN", "program": "our DFT code", "energy_above_hull_meV_per_atom": 0, "magnetic_order": "antiferromagnetic"}, "run_times": {"this_property": ["Our DFT code, r²SCAN single point with Bader charges (40 atoms, 180 k-points, spin-polarised): 2.0 min on 16 vCPUs (AMD EPYC)."]}}